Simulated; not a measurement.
{"formula": "YFe4Ge2", "space_group": "P4_2/mnm", "property": "vacancy", "of": {"defect": "Ge vacancy", "charge": 0}, "method": {"name": "r²SCAN supercell, relaxed in a fixed cell", "program": "dft", "known_error": "In 25 pure metals the vacancy's energy was 0.3 eV from the measured one on average and up to 1.1 eV off; no alloy or metallic compound was checked, and of magnetic compounds only two oxides, whose O vacancies were 0.3 and 0.9 eV too high."}, "notes": ["It is in a ferromagnetic supercell of 56 atoms that repeats every 10.5 Å.", "In the compound the chemical potential of Ge is at most its element's, and wherever it is lower, the vacancy costs less by as much.", "The remaining notes are on the crystal's structure and ground state.", "r²SCAN puts the magnetic metals Cr, Fe and Co too low in energy beside many of their compounds, so one that has been made can seem unstable, most of all where that element is among its competing phases.", "r²SCAN can give a metal moments that are too large, or that the real one lacks, and can choose the wrong order."], "caution": "The crystal's structure or ground state is in some doubt; see the notes after the results.", "structure": {"cell": {"a": 7.727, "c": 3.562}, "sites": [["Y", "2a", 0, 0, 0], ["Fe", "8i", 0.1515, 0.5774, 0], ["Ge", "4f", 0.2825, 0.2825, 0]], "relaxed_in": "r²SCAN", "starting_structure": "a calculated one from the Materials Cloud three-dimensional crystals database, as copied in the data set Massive Atomic Diversity"}, "values": {"formation_energy_with_its_atom_put_in_its_element_eV": 2.44, "the_same_with_no_atom_moved_eV": 2.69, "element_as": "Ge (space group Fd-3m)", "change_of_net_moment_muB": 1.3}, "ground_state": {"method": "r²SCAN", "program": "dft", "energy_above_hull_meV_per_atom": 69, "magnetic_order": "ferromagnetic"}, "notes_on_the_results": {"notes": ["Relaxing moves the nearest atoms: 6 Fe by 0.03 to 0.25 Å inwards. The distances that shorten by 0.4 Å or more, to under 3.6 Å, are 2 Fe–Fe from 3.56 to 3.04 Å.", "A learned potential (PET-OMat) gave DFT its first guess, and found no other low minimum by pushing the atoms around this vacancy.", "The remaining notes are on the crystal's structure and ground state.", "Another structure of this formula, one from the Materials Project in space group Pnnm, lies 26 meV per atom below the crystal."]}, "run_times": {"this_property": ["The learned potential PET-OMat, relaxations of a supercell with a vacancy (55 atoms, 1 defect position): 48 s on 16 vCPUs (AMD EPYC).", "r²SCAN relaxation in a fixed cell, 2 runs (16 k-points, spin-polarised, 4 steps): 61 s (55 atoms) and 80 s (56 atoms) on 16 vCPUs.", "r²SCAN single point, 3 runs (spin-polarised): from 15 s (14 atoms, 768 k-points) to 5.8 min (55 atoms, 192 k-points) on 16 vCPUs, summing to 6.5 min.", "r²SCAN single point (14 atoms, 64 k-points, spin-polarised): 23 s on 4 vCPUs (Intel Xeon).", "Together these used 2.6 vCPU-hours.", "Its runs, timed or not, include those on the perfect crystal, but not any shared ones behind its element's energy."]}}